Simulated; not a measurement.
{"formula": "Rb2(N3)I", "space_group": "P4/mbm", "property": "band gap", "method": {"name": "HSE06, without phonons or spin–orbit coupling, but for the values that name the coupling", "program": "dft", "known_error": "In our tests on ten ionic halides to which it gave 4 to 6 eV, HSE06 was 1.1 to 2.6 eV narrower than the measured band gap."}, "notes": ["The change that spin–orbit coupling makes to the gap is from HSE06 made self-consistent with it.", "The remaining notes are on the crystal's structure and ground state.", "r²SCAN makes azides too stable beside N₂. So an azide can seem stable though the real one would release energy by giving off N₂."], "values": {"band_gap_eV": 5.32, "gap_type": "indirect", "valence_top_at": "A", "conduction_bottom_at": "Z", "least_direct_gap_eV": 5.45, "least_direct_gap_at": "Z", "band_gap_with_spin_orbit_eV": 5.11, "gap_type_with_spin_orbit": "direct, or nearly so", "least_direct_gap_with_spin_orbit_eV": 5.11}, "structure": {"cell": {"a": 6.218, "c": 7.924}, "sites": [["Rb", "4e", 0, 0, 0.2631], ["N", "2c", 0, 0.5, 0.5], ["N", "4h", 0.1339, 0.6339, 0.5], ["I", "2d", 0, 0.5, 0]], "relaxed_in": "r²SCAN+rVV10", "starting_structure": "a calculated one from the Materials Project"}, "ground_state": {"method": "r²SCAN+rVV10", "program": "dft", "energy_above_hull_meV_per_atom": 0, "band_gap_eV": 4.72, "band_gap_with_spin_orbit_eV": 4.57, "magnetic_order": "none"}, "run_times": {"this_property": ["HSE06 single point with band energies, 2 runs (12 atoms, 3×3×3 k-mesh): 16 s (bands at 2 k-points) and 18 s (bands at 6 k-points) on 16 vCPUs (AMD EPYC).", "HSE06+SOC single point with band energies (12 atoms, 3×3×3 k-mesh, bands at 2 k-points): 2.0 min on 16 vCPUs (AMD EPYC).", "Together these used 41 vCPU-minutes."]}}